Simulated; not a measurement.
{"formula": "Zn2NiF6", "space_group": "C2/m", "property": "orbital make-up of the electronic states", "method": {"name": "r²SCAN+U (U = 2.4 eV on Ni), with Löwdin's projections of the states", "program": "our DFT code", "known_error": "In our tests on eleven compounds of Cr to Ni, VASP's U, which acts on other orbitals than our DFT code's, gave the d states 1 to 9 points more of the valence edge, in one made the lowest empty state another band's, and moved the d states' centre up by up to 0.4 eV and the anion's p down by up to 0.6 in the five where those were compared, while another choice of orbitals often changes a share by 10 to 60% of itself."}, "notes": ["Our DFT code projects the states on free atoms' orbitals, made orthogonal by Löwdin's method, and our own script averages over energy, so counts and shares are approximate.", "A shell's centre is the mean energy of the middle 80% of its filled states, over all its element's atoms, and its marks are the means around their 10% and 90% points. Its count includes its share of the bonds, so a formally empty shell has one too.", "What a shell has below the lowest energy that is counted, as in the 2s bands of N, O and F, is left out, so its count can be short.", "In our tests against measurement (in arXiv:1505.05245 and arXiv:2007.11150), r²SCAN put the d states of Zn and Cd 1.6 to 3.2 eV too high.", "Energies are from the valence-band top, and states are counted down to −12 eV, or −17 for Zn 3d. A shell may have gaps between its marks, so its centre is a mean and needn't be a level. Weight in a distant band can pull a mark far out, and the centre too.", "The U lowers the filled states of the shell that it acts on and raises the empty ones, so these figures depend on its size.", "The shares of the highest filled and the lowest empty state are means over any states that are degenerate with them. Those within 0.3 eV can differ, since a flatter band nearby can outweigh that state.", "The rest of the states lies in shells that aren't named, such as most elements' outer s, or in no orbital, as between the atoms. Most metals' empty p shells aren't projected on, so their neighbours' counts and shares take in part of that weight.", "The remaining notes are on the crystal's structure and ground state.", "In our tests on five chlorides and bromides, the gap in r²SCAN with a U was up to 1.5 eV too narrow. We have tested no fluoride, whose gap may be several eV too narrow.", "r²SCAN+U can choose the wrong magnetic order, or give one to a crystal that really has none."], "structure": {"cell": {"a": 10.172, "b": 3.637, "c": 6.538, "beta": 116.48}, "sites": [["Zn", "4i", 0.1759, 0, 0.6377], ["Ni", "2a", 0, 0, 0], ["F", "4i", 0.0062, 0, 0.7067], ["F", "4i", 0.297, 0, 0.4146], ["F", "4i", 0.3652, 0, 0.9208]], "relaxed_in": "r²SCAN+U (U = 2.4 eV on Ni)", "starting_structure": "a calculated one from the Alexandria database"}, "values": {"filled_shells": {"Zn 3d": {"electrons_per_atom": 9.9, "centre_eV": -2.98, "lower_mark_eV": -4.9, "upper_mark_eV": -1.0}, "Ni 3d": {"electrons_per_atom": 8.1, "centre_eV": -2.11, "lower_mark_eV": -4.6, "upper_mark_eV": -0.6}, "F 2p": {"electrons_per_atom": 5.8, "centre_eV": -2.87, "lower_mark_eV": -5.2, "upper_mark_eV": -0.9}}, "shares_within_0.3_eV_of_the_valence_band_top_percent": {"F 2p": 56, "Zn 3d": 36, "Ni 3d": 8, "the rest": 1}, "shares_within_0.3_eV_of_the_conduction_band_bottom_percent": {"Ni 3d": 90, "F 2p": 6, "the rest": 4}, "shares_of_the_highest_filled_state_percent": {"F 2p": 57, "Zn 3d": 38, "Ni 3d": 5, "the rest": 1}, "shares_of_the_lowest_empty_state_percent": {"Ni 3d": 92, "F 2p": 5, "the rest": 2}}, "ground_state": {"method": "r²SCAN+U", "program": "our DFT code", "energy_above_hull_meV_per_atom": 105, "magnetic_order": "antiferromagnetic"}, "run_times": {"this_property": ["Our DFT code, r²SCAN+U single point with density of states (18 atoms, 120 k-points, 1,080-point k-mesh for the density of states, spin-polarised): 73 s on 16 vCPUs (AMD EPYC)."]}}